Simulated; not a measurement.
{"formula": "Sr2FeTiO6", "space_group": "Fm-3m", "property": "magnetocrystalline anisotropy and orbital moments", "method": {"name": "r²SCAN with spin–orbit coupling, by second variation with a local stand-in for r²SCAN's exchange–correlation kernel in the spins' response", "program": "dft", "known_error": "On 20 ferromagnetic metals in our tests, given their measured structures and orders, it had the measured easy direction for 15 and the anisotropy constant within a factor of two for 10, but another order can reverse its sign."}, "notes": ["The finest k-mesh has 1,960 points, with 133 empty bands and a smearing of 0.1 eV.", "The remaining notes are on the crystal's structure and ground state.", "r²SCAN+U can choose the wrong magnetic order, or give one to a crystal that really has none."], "caution": "The crystal's structure or ground state is in some doubt; see the notes after the results.", "values": {"anisotropy_constant_MJ_per_m3": null}, "structure": {"cell": {"a": 7.771}, "sites": [["Sr", "8c", 0.25, 0.25, 0.25], ["Fe", "4a", 0, 0, 0], ["Ti", "4b", 0.5, 0.5, 0.5], ["O", "24e", 0.2495, 0, 0]], "relaxed_in": "r²SCAN+U (U = 2.5 eV on Fe and 1.4 eV on Ti)", "starting_structure": "a calculated one from the Materials Project"}, "ground_state": {"method": "r²SCAN+U", "program": "dft", "energy_above_hull_meV_per_atom": 36, "magnetic_order": "antiferromagnetic"}, "notes_on_the_results": {"notes": ["None of the figures below is given as a value, since it is an oxide or a halide that comes out as a metal, which is often false and then spoils the anisotropy.", "Spin–orbit coupling is added to the collinear state by second variation. In r²SCAN the spin moments within atomic spheres are Fe ±3.28, O ±0.05 μB. This calculation leaves out the U, so its moments and gap differ from the ground state's.", "The spins come out lying in the plane at right angles to c. Along c they cost 0.0390 meV per magnetic atom more, so K = −0.053 MJ/m³, to within about 0.027 from the k-points and their smearing. The order has less symmetry than the crystal, and this is for the domain whose spins are reversed by the shortest step along [011] and kept by that along [110].", "Orbital moments within atomic spheres, in second variation, with the spins along c and then along a, and positive where parallel to the atom's spin: Fe 0.007 and 0.006 μB.", "In the calculated order, spins are opposed in 2/3 of the Fe–Fe pairs at 5.49 Å and in none at 7.77 Å. The real crystal's pattern can be another.", "The remaining notes are on the crystal's structure and ground state.", "Another structure of this formula, one from the Materials Project in space group P4/mmm, lies 26 meV per atom below the crystal.", "The Fe ions lie on a symmetry axis and, by a rough count from the net moment, may have their d level partly filled, and no run started from a Jahn–Teller distortion that alternates from ion to ion. So r²SCAN+U could have missed a gap that needs such a distortion, or an order of the orbitals or charges.", "The crystal comes out as a metal with its U, which suits insulators: a U favours moments, and an order of charges or orbitals that would open a gap can be missed."]}, "run_times": {"this_property": ["r²SCAN single point with force-theorem magnetic anisotropy, 2 runs (20 atoms, 245 k-points, spin-polarised): 98 s and 1.8 min (1,960-point k-mesh for the non-self-consistent bands) on 16 vCPUs.", "pymatgen, Ewald sums of magnetic dipoles: 1 s on 4 vCPUs (AMD EPYC).", "Together these used 55 vCPU-minutes."]}}